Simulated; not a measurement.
{"formula": "ZnGa2Se2S2", "space_group": "P1", "property": "refractive index and optical absorption", "method": {"name": "r²SCAN by independent particles, moved to HSE06's gap, without excitons, local fields, phonons or spin–orbit coupling", "program": "dft", "known_error": "In our tests on 54 crystals with direct gaps over 1.2 eV, it missed the refractive index measured below the gap by 3% on average, while Abbe numbers were about a quarter too high, and absorption near the edge was often only half the measured."}, "notes": ["The onsets share the error of HSE06's gap. In our tests on 150 semiconductors to which it gave 1 to 4 eV, HSE06 missed the measured gap by 0.3 eV on average, and was up to about 1 eV too narrow in ionic ones.", "The remaining notes are on the crystal's structure and ground state.", "The gap in r²SCAN is typically 20 to 30% too narrow, by our tests."], "caution": "Some of these results are doubtful; see the notes after them.", "values": {"refractive_index_at_long_wavelengths": 2.46, "electronic_permittivity": 6.03, "refractive_index_at_589_nm": 2.6, "refractive_index_at_589_nm_by_polarisation": {"at 23° from a": 2.58, "at 30° from b": 2.6, "at 40° from c": 2.62}, "birefringence_at_long_wavelengths": 0.028, "birefringence_at_589_nm": 0.041, "abbe_number": 13, "onset_of_direct_absorption_at_1_per_μm_eV": 2.98, "onset_above_band_gap_eV": 0.09, "onset_of_direct_absorption_at_10_per_μm_eV": 3.78, "direct_absorption_at_589_nm_per_μm": 0, "efficiency_of_an_ideal_solar_cell_0.5_μm_thick_by_direct_absorption_percent": 4.9}, "structure": {"cell": {"a": 5.427, "b": 5.458, "c": 6.532, "alpha": 113.81, "beta": 114.32, "gamma": 90.05}, "sites": [["Zn", "1a", 0, 0, 0], ["Ga", "1a", 0.2604, 0.7597, 0.4988], ["Ga", "1a", 0.4989, 0.518, 0.9976], ["Se", "1a", 0.1065, 0.1421, 0.7287], ["Se", "1a", 0.8692, 0.3859, 0.269], ["S", "1a", 0.3841, 0.8827, 0.2522], ["S", "1a", 0.6221, 0.63, 0.745]], "relaxed_in": "r²SCAN", "starting_structure": "a calculated one from the Open Quantum Materials Database"}, "ground_state": {"method": "r²SCAN", "program": "dft", "energy_above_hull_meV_per_atom": 5, "magnetic_order": "none"}, "notes_on_the_results": {"notes": ["Every transition is moved up by 0.53 eV, which makes the least direct gap 2.89 eV, as in HSE06. That is also its band gap.", "The transition across r²SCAN's least direct gap, at Γ, is allowed: its Kane energy 2|p|²/m is 3.48 eV, as a mean over polarisations. Another strong transition lies only 0.12 eV higher, and isn't counted.", "Some polarisation reaches 1 per μm at 2.91 eV, and at 3.08 eV all of them do, a spread of 0.17 eV. The first polarisation lies at 27° from c and the last at 45° from b, 89° apart.", "Up to 10 eV, the mean ε₂, smoothed by 0.1 eV, has a peak of 11 at 6.7 eV.", "Sunlight (AM1.5G) offers 2.5 mA/cm² above the band gap of 2.89 eV, of which a film 500 nm thick on a mirror, with no reflection at its front, absorbs 2.0. With only the radiative loss of a perfect absorber with that gap, a film's efficiency would be 4.9%.", "Spin–orbit coupling, which is left out, narrows the band gap by 0.05 eV, and may move the onsets by as much."]}, "run_times": {"this_property": ["HSE06 single point with band energies (7 atoms, 72 k-points, bands at 2 k-points): 26 s on 16 vCPUs (AMD EPYC).", "r²SCAN single point with independent-particle optics, 2 runs (7 atoms, 120 k-points): 27 s (1 k-point for the optics, 13 empty bands) and 6.0 min (31 empty bands, k·p interpolation between the k-points) on 4 vCPUs (AMD EPYC).", "Together these used 33 vCPU-minutes."]}}